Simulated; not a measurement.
{"formula": "LiSrPuCl6", "space_group": "P-31c", "property": "electric field gradients and quadrupole couplings", "method": {"name": "r²SCAN+U (U = 1 eV on Pu)", "program": "dft", "known_error": "In our tests on 74 crystals, none a known magnet or with a U, 83 quadrupole couplings lay typically 10% from the measured ones, but small ones can be far off, and in four salts with nearly degenerate d orbitals Fe's Mössbauer splittings were mostly 1.6 to 3 times too large."}, "notes": ["The gradients are for atoms at rest. Vzz is the tensor's principal value of largest size. A coupling is the size of eQVzz/h, for the isotope's tabulated quadrupole moment Q (Stone, IAEA, INDC(NDS)-0833, 2021).", "Spin–orbit coupling is left out, which can move the gradients at and beside Pu. In our tests it moved some heavy elements' by next to nothing, and Bi's in Bi₂Se₃ by over half.", "The remaining notes are on the crystal's structure and ground state.", "With spin–orbit coupling a gap in r²SCAN+U is usually too narrow, so it needn't be nearer the real one than the gap without.", "r²SCAN+U can choose the wrong magnetic order, or give one to a crystal that really has none."], "caution": "Some of these results are doubtful; see the notes after them.", "structure": {"cell": {"a": 6.805, "c": 12.642}, "sites": [["Li", "2c", "1/3", "2/3", 0.25], ["Sr", "2b", 0, 0, 0], ["Pu", "2d", "2/3", "1/3", 0.25], ["Cl", "12i", 0.0156, 0.3586, 0.1323]], "relaxed_in": "r²SCAN+U (U = 1 eV on Pu)", "starting_structure": "a calculated one from the Alexandria database"}, "values": {"sites": {"Li": {"Vzz_1e21_V_per_m2": -0.015, "asymmetry": 0.22, "isotope": "7Li", "quadrupole_coupling_size_MHz": 0.015, "highest_NQR_line_MHz": 0.007}, "Sr": {"Vzz_1e21_V_per_m2": -0.35, "asymmetry": 0.15, "isotope": "87Sr", "quadrupole_coupling_size_MHz": 2.55, "highest_NQR_line_MHz": 0.424}, "Pu": {"Vzz_1e21_V_per_m2": null}, "Cl": {"Vzz_1e21_V_per_m2": -4.22, "asymmetry": 0.91, "isotope": "35Cl", "quadrupole_coupling_size_MHz": 8.34, "highest_NQR_line_MHz": 4.71}}}, "ground_state": {"method": "r²SCAN+U", "program": "dft", "energy_above_hull_meV_per_atom": 36, "magnetic_order": "ferromagnetic", "kind_of_order_is_decided_in_this_method": false}, "notes_on_the_results": {"notes": ["In 10²¹ V/m², Vzz comes out as +11.9 (asymmetry 0.15) at Pu. That isn't given as a value, since the f shell may be partly filled, and this calculation can't be relied on for which of its orbitals are filled.", "By Löwdin's projections, Cl's p orbital along the axis of Vzz holds 1.87 electrons, and the two across it 1.81 each on average. These counts move charge from anions to cations, so they compare only between sites with like neighbours, and to about 0.03 electron. In our tests an imbalance of under 0.2 electron followed the gradient poorly.", "The gradients are those of the magnetic state, whose order, uneven filling of the orbitals or slight distortion can give a site a gradient or an asymmetry that the structure's symmetry forbids. Where it makes a site's atoms differ, the largest is given. Vzz runs from −4.22 to −3.74 at Cl. An NQR line leaves out the hyperfine field of that order, which would split it.", "Where the asymmetry is near 1, Vzz's sign and axis say little.", "The remaining notes are on the crystal's structure and ground state.", "The ground state's moments on plutonium are the spins alone, without the orbital moments that spin–orbit coupling brings. The real moments on plutonium, and their order, may be quite different, or they may vanish.", "The magnetic order is undecided, since the lowest states are too close to rank with confidence.", "An order of the f orbitals strains the crystal by up to 0.5% and shifts atoms by up to 0.01 Å, which is averaged out in the structure that is given.", "The electrons with a U may settle in several states, and this is the lowest that a search found in this cell."]}, "run_times": {"this_property": ["r²SCAN+U single point with electric field gradients (18 atoms, 75 k-points, spin-polarised): 2.2 min on 16 vCPUs (Intel Xeon).", "r²SCAN+U single point (18 atoms, 75 k-points, spin-polarised): 86 s on 16 vCPUs (Intel Xeon).", "Together these used 58 vCPU-minutes."]}}